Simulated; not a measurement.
{"formula": "La3Pd12Al", "space_group": "P4/mmm", "property": "relaxed structure and formation energy", "method": {"name": "r²SCAN", "program": "dft", "known_error": "On alloys and other crystals with few anions or none in our tests, it missed measured formation enthalpies by 0.05 eV per atom and volumes by 1.5% on average. Its competing phases and elements may have used any of our builds. Put on one zero, their energies agreed within 0.13 meV per atom in nine of ten, but about one magnetic run in fifty ended in another state."}, "notes": ["A learned potential took the relaxation's first steps, and DFT finished it. No distortion of lower symmetry was looked for, except any that an order of spins or orbitals brings, so the crystal may be unstable against one.", "The hull is built from a list of measured and predicted phases of these elements, in the same method. Most of those were relaxed by a learned potential and then loosely by DFT, which in a few left the potential's cell as it was.", "In our tests the cohesive energies of 22 transition metals missed by 0.4 eV per atom on average, and a compound carries its elements' errors in proportion.", "The states at the Fermi level are averaged over about 0.1 eV.", "A label such as La1 counts that element's sites, in the structure's order.", "The formation energy is relative to double hcp La, fcc Pd (ferromagnetic in r²SCAN, unlike the real metal; the moments lower that metal by about 10 meV per Pd atom) and fcc Al.", "Our list of phases has no other structure of this formula, so none was compared."], "structure": {"cell": {"a": 4.174, "c": 16.131}, "sites": [["La", "1a", 0, 0, 0], ["La", "2g", 0, 0, 0.2628], ["Pd", "1c", 0.5, 0.5, 0], ["Pd", "1d", 0.5, 0.5, 0.5], ["Pd", "2h", 0.5, 0.5, 0.2621], ["Pd", "4i", 0, 0.5, 0.1307], ["Pd", "4i", 0, 0.5, 0.395], ["Al", "1b", 0, 0, 0.5]], "relaxed_in": "r²SCAN", "before_relaxation": {"source": "a calculated one from the Alexandria database", "space_group": "P4/mmm", "cell": {"a": 4.199, "c": 16.297}, "sites": [["La", "1a", 0, 0, 0], ["La", "2g", 0, 0, 0.2619], ["Pd", "1c", 0.5, 0.5, 0], ["Pd", "1d", 0.5, 0.5, 0.5], ["Pd", "2h", 0.5, 0.5, 0.2621], ["Pd", "4i", 0, 0.5, 0.1306], ["Pd", "4i", 0, 0.5, 0.3942], ["Al", "1b", 0, 0, 0.5]]}}, "values": {"formation_energy_eV_per_atom": -0.753, "energy_above_hull_meV_per_atom": 29, "cohesive_energy_eV_per_atom": 4.79, "band_gap_eV": 0.0, "states_at_fermi_level_per_eV_per_atom": 0.31, "unenhanced_sommerfeld_coefficient_mJ_per_K2_per_mol_of_atoms": 0.73, "density_g_per_cm3": 10.17, "volume_Å3_per_atom": 17.57, "magnetic_order": "none", "dimensions_of_bonding": 3, "is_polar": false, "nearest_neighbours_Å": {"Pd–Al": 2.69, "Pd–Pd": 2.69, "La–Pd": 2.95}, "neighbours": {"La1 and La2": "12 Pd at 2.95 to 2.98 Å [cuboctahedron]", "Pd1, Pd3 and Pd4": "4 La at 2.95 to 2.98 Å and 8 Pd at 2.95 to 2.99 Å [cuboctahedron]", "Pd2": "8 Pd at 2.69 Å and 4 Al at 2.95 Å [cuboctahedron]", "Pd5": "8 Pd (2 at 2.69, 4 at 2.95 and 2 at 2.99 Å), 2 Al at 2.69 Å and 2 La at 2.98 Å", "Al": "12 Pd (8 at 2.69 and 4 at 2.95 Å) [cuboctahedron]"}, "shortest_distances_of_other_pairs_Å": {"La–Al": 3.83}, "lowest_mixture_of_other_formulas": [{"formula": "La8Pd24Al", "space_group": "Pm-3m", "share_of_atoms": 0.613, "formation_energy_eV_per_atom": -0.867, "structure_is_by_analogy": true}, {"formula": "LaPd5", "space_group": "P6/mmm", "share_of_atoms": 0.233, "formation_energy_eV_per_atom": -0.594, "structure_is_from": "the Materials Project"}, {"formula": "Pd5Al2", "space_group": "Pnma", "share_of_atoms": 0.154, "formation_energy_eV_per_atom": -0.731, "structure_is_by_analogy": true}], "energy_above_that_mixture_meV_per_atom": 29}, "notes_on_the_results": {"notes": ["The relaxed crystal is itself among the listed phases, one from Alexandria.", "No lower state came from starting with parallel spins."]}, "run_times": {"relaxation_and_ground_state": ["The learned potential PET-MAD, first guess at the structure, which DFT may not use (16 atoms): 13 s on 4 vCPUs (AMD EPYC).", "r²SCAN single point, 5 runs (16 atoms): from 23 s (32 k-points, spin-polarised) to 66 s (144 k-points, spin-polarised, light settings) on 4 vCPUs (Intel Xeon), summing to 3.5 min.", "r²SCAN relaxation (16 atoms, 243 k-points, 6 steps): 20 s on 16 vCPUs (Intel Xeon).", "r²SCAN single point with band energies (16 atoms, 196 k-points, bands at 102 k-points): 25 s on 16 vCPUs (Intel Xeon).", "Together these used 27 vCPU-minutes."]}}